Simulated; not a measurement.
{"formula": "Au2InBi", "space_group": "R-3m", "property": "band gap", "method": {"name": "HSE06, without phonons or spin–orbit coupling, but for the values that name the coupling", "program": "dft", "known_error": "In our tests HSE06 closed several narrow gaps, of up to 0.3 eV, and an optical one of 0.75 eV. A zero can also be false where the real crystal has a lower symmetry."}, "caution": "The crystal's structure or ground state is in some doubt; see the notes after the results.", "structure": {"cell": {"a": 4.203, "c": 18.818}, "sites": [["Au", "6c", 0, 0, 0.2566], ["In", "3a", 0, 0, 0], ["Bi", "3b", 0, 0, 0.5]], "relaxed_in": "r²SCAN", "starting_structure": "a calculated one from the Alexandria database"}, "values": {"band_gap_eV": 0.0, "band_gap_with_spin_orbit_eV": 0.0}, "ground_state": {"method": "r²SCAN", "program": "dft", "energy_above_hull_meV_per_atom": 70, "band_gap_eV": 0.0, "band_gap_with_spin_orbit_eV": 0.0, "magnetic_order": "none"}, "notes_on_the_results": {"notes": ["When HSE06 is made self-consistent with spin–orbit coupling, there is still no gap.", "The remaining notes are on the crystal's structure and ground state.", "The crystal lies 70 meV per atom above another structure of this formula, one built by analogy with a form of Au₂SnBi, in space group Pmmn."]}, "run_times": {"this_property": ["HSE06 single point with band energies (4 atoms, 196 k-points, bands at 7 k-points): 26 s on 16 vCPUs (Intel Xeon).", "r²SCAN+SOC single point with band energies (4 atoms, 320 k-points, with a search for the band edges over many further k-points): 13 s on 16 vCPUs (Intel Xeon).", "HSE06+SOC single point with band energies (4 atoms, 196 k-points, bands at 3 k-points): 3.9 min on 16 vCPUs (Intel Xeon).", "Together these used 73 vCPU-minutes."]}}